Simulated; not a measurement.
{"material": "A free film of antipolar orthorhombic (Pbca) Hf0.5Zr0.5O2 with (211) faces, 3 layers of cations thick, at its crystal's own lattice, bare", "series": ["A free film of Hf0.5Zr0.5O2 with faces that come from the fluorite cube's {111}, 3 layers of cations thick, at its crystal's own lattice, bare. What changes is the phase and its face.", "A free film of antipolar orthorhombic (Pbca) Hf0.5Zr0.5O2 with (211) faces, at its crystal's own lattice, bare. What changes is the thickness.", "A free film of a compound in the phase antipolar orthorhombic (Pbca) with (211) faces, 3 layers of cations thick, at its crystal's own lattice, bare. What changes is the compound."], "method": "Plane-wave PAW DFT in VASP 6.6.1, with static nuclei and a 600 eV cutoff, on a neutral periodic film of Zr12Hf12O48 with 14 Å of vacuum and a dipole correction. It was cut from the crystal's r²SCAN+rVV10 structure (indexed on a cell of 10.023, 5.238 and 5.063 Å at 90.0°, 90.0° and 90.0°), with a face of 7.286 × 12.391 Å at 88.9°. Hf and Zr fill alternate planes, which cross the film. Energies are on a 1×1 k-mesh that is shifted off Γ. Levels are on a 2×2 one with Γ, which can miss a band's edge, and so are HSE06's energies, as differences from r²SCAN+rVV10's. One-shot HSE06 is HSE06's energy and levels on r²SCAN+rVV10's orbitals, without self-consistency. There is no vibrational energy, substrate or electrode. The learned potential PET-MAD, with an electrostatic term of ours, relaxed 824 arrangements of a face on 1 cut between the layers of cations, with the inside held, and then 25 whole films. It also relaxed 8 starts made from the forms that like films take at another thickness or strain, in a smaller cell or in a like compound, or from its own with Hf and Zr exchanged. With steps from PET-MAD, r²SCAN+rVV10 relaxed 1 structure. No larger cell was searched, and no other phase unless this film or a like one fell into it. Every atom was free, with no symmetry. The other functionals' values are single points on that structure and on its crystal's. By our own marks, a film keeps its phase if at most a twentieth of its middle layers' bonds break, as few are new, and as vectors they lie within 0.35 Å of the crystal's on average. A bond that moves by over 1.2 Å counts as broken.", "known_errors": ["r²SCAN+rVV10's bare surface energies, as means over Wulff shapes, against 17 measured on oxides, nearly all by calorimetry on powders: 28% off on average (our mark is 25%), and 7 are too large in size; the changes between them are 79% off (mark 50%), and 37 of 49 go the right way. This missed our marks. The measurements disagree too: monoclinic ZrO2 has 3.45 J/m² by its heat of solution (Radha et al., 2009), and 1.93 by that of adsorbing water (Drazin and Castro, 2015).", "r²SCAN+rVV10's shifts of the outer atoms, against 18 from diffraction on TiO2, Al2O3, MgO and ZnO: 64% off on average (our mark is 40%), and 12 are too large in size; 16 of 18 have the right sign. This missed our marks.", "The crystals' ionisation energies in HSE06, one-shot or self-consistent, against 9 from photoemission on oxides and GaN: 7% off on average (our mark is 10%), and 3 are too large in size; the changes between them are 71% off (mark 50%), and 24 of 27 go the right way. This missed our marks.", "A search with twice the effort, from another seed, found a lower form, by over 0.02 J/m², in 0 of 40 bare films that keep their phase. The largest gain was 0.00 J/m², or 0% of their mean surface energy.", "The records give the forms so found, but a film with no such start may have missed as much.", "In PBEsol, Quantum ESPRESSO's energies for each area differ from VASP's by 1.1% on average, in 82 of our bare films.", "On average over the 306 of our bare Hf0.5Zr0.5O2 films that had both, one-shot HSE06 differs from self-consistent HSE06 by 0.2% in the energy for each area, +0.05 eV (+0.6%) in the ionisation energy and +0.13 eV (+2.4%) in the gap."], "thickness_at_the_crystal's_density_nm": 0.88, "r²SCAN+rVV10_phase": "Of the 106 bonds that its middle has as cut, it has broken 0, and it has made 0 new. As vectors they lie 0.12 Å from the crystal's. The coordination there is 6.8. So it keeps its phase.", "energies": {"about": "The film's energy over that of its crystal, for the area of its two faces, so it's their mean.", "surface_energy_J_per_m2": {"r²SCAN+rVV10": 1.558, "r²SCAN": 1.311, "PBEsol": 1.247, "LDA": 1.492, "one-shot HSE06": 1.197, "spread_as_percent_of_the_main_value": 23}, "the_compound's_usual_phase": "monoclinic (P2₁/c)", "the_film's_energy_over_that_phase's_crystal_meV_per_cation": {"r²SCAN+rVV10": 752.8, "r²SCAN": 656.3, "PBEsol": 626.1, "LDA": 727.4, "one-shot HSE06": 616.6}, "its_own_crystal's_part_of_that_meV_per_cation": {"r²SCAN+rVV10": 21.6, "r²SCAN": 40.9, "PBEsol": 40.9, "LDA": 26.8, "one-shot HSE06": 54.8}}, "r²SCAN+rVV10_stress": {"about": "The film's stress beyond its crystal's, as the mean of its two faces. It's positive where a face would shrink, and x is along the cell's first axis.", "surface_stress_N_per_m": {"xx": 3.71, "yy": 3.87, "xy": 0.14}}, "levels_eV": {"the_top's_vacuum_over_the_bottom's": {"r²SCAN+rVV10": -0.01, "r²SCAN": -0.01, "PBEsol": -0.01, "LDA": -0.01}, "about_the_edges": "Against the vacuum beside each face. The film's own edges are its last filled and first empty levels, wherever in the film they lie. The crystal's edges are those of the bulk, placed by the mean potential at the middle layers' cations, so they leave out surface states and confinement.", "the_film's_own_edges": {"r²SCAN+rVV10": {"top": {"ionisation_energy": 7.02, "electron_affinity": 2.98}, "bottom": {"ionisation_energy": 7.03, "electron_affinity": 2.99}, "gap": 4.04}, "one-shot HSE06": {"top": {"ionisation_energy": 7.76, "electron_affinity": 2.52}, "bottom": {"ionisation_energy": 7.77, "electron_affinity": 2.53}, "gap": 5.24}}, "the_crystal's_edges": {"r²SCAN+rVV10": {"top": {"ionisation_energy": 7.48, "electron_affinity": 3.0}, "bottom": {"ionisation_energy": 7.49, "electron_affinity": 3.01}, "gap": 4.48}, "one-shot HSE06": {"top": {"ionisation_energy": 8.23, "electron_affinity": 2.53}, "bottom": {"ionisation_energy": 8.25, "electron_affinity": 2.54}, "gap": 5.7}}}, "r²SCAN+rVV10_structure": {"about": "Coordinations are Hoppe's effective ones, with their weighted bond lengths. An anion's charge is Bader's, with its hydrogens'. A face's anions are those down to 1.2 Å under its outer layer of cations.", "space_group_within_0.05_A": "P1", "its_cut_leaves_two_like_faces": true, "the_crystal": {"coordination": 6.9, "bond_A": 2.141, "bader_charge_e": 2.67, "anions": ["8 O on 3 cations at 2.11 Å, -1.33 e", "8 O on 4 cations at 2.18 Å, -1.34 e"]}, "layers_of_cations_from_the_top": {"coordination": [5.7, 6.8, 5.7], "bond_A": [2.117, 2.139, 2.117], "bader_charge_e": [2.64, 2.67, 2.64]}, "spacings_between_them_A": [2.959, 2.957], "their_changes_from_the_crystal's_percent": [0.5, 0.4], "each_face's_anions_and_any_foreign_ones_inside": {"top": ["3 O on 2 cations at 1.99 Å, -1.26 e", "8 O on 3 cations at 2.16 Å, -1.34 e", "4 O on 4 cations at 2.18 Å, -1.35 e"], "bottom": ["3 O on 2 cations at 1.99 Å, -1.25 e", "8 O on 3 cations at 2.16 Å, -1.34 e", "4 O on 4 cations at 2.18 Å, -1.34 e"]}, "cell_A": [[7.286, 0.0, 0.0], [0.248, 12.388, 0.0], [0.0, 0.0, 22.2]], "fractional_positions": {"O": "0.4667 0.7423 0.6854; 0.5797 0.1497 0.6761; 0.8515 0.6410 0.6761; 0.7243 0.9220 0.6753; 0.1874 0.4067 0.6686; 0.2174 0.9403 0.6671; 0.7028 0.4249 0.6634; 0.9695 0.1615 0.6469; 0.2138 0.6058 0.6420; 0.9655 0.8213 0.6085; 0.4539 0.3255 0.6063; 0.9496 0.3486 0.5929; 0.3241 0.1129 0.5908; 0.4531 0.8600 0.5902; 0.5867 0.6088 0.5894; 0.7115 0.0277 0.5794; 0.9575 0.5615 0.5532; 0.0658 0.9805 0.5455; 0.3321 0.4772 0.5428; 0.2141 0.7408 0.5404; 0.6944 0.2365 0.5402; 0.7123 0.7677 0.5321; 0.1968 0.2655 0.5261; 0.6954 0.4330 0.5094; 0.4524 0.9881 0.4907; 0.9590 0.1549 0.4756; 0.4448 0.6516 0.4687; 0.4567 0.1844 0.4628; 0.9397 0.6811 0.4605; 0.8167 0.9398 0.4584; 0.0849 0.4396 0.4541; 0.1903 0.8558 0.4471; 0.4355 0.3896 0.4222; 0.6995 0.5615 0.4111; 0.8260 0.3043 0.4102; 0.5647 0.8098 0.4089; 0.2029 0.0721 0.4087; 0.7016 0.0964 0.3958; 0.1931 0.5975 0.3930; 0.9320 0.8162 0.3565; 0.1764 0.2605 0.3544; 0.4585 0.9953 0.3379; 0.9402 0.4775 0.3342; 0.9610 0.0152 0.3335; 0.4282 0.4987 0.3266; 0.2974 0.7746 0.3253; 0.5706 0.2713 0.3237; 0.6836 0.6713 0.3146", "Hf": "0.4924 0.0093 0.6416; 0.9673 0.5115 0.6393; 0.2498 0.7762 0.6340; 0.7133 0.2668 0.6330; 0.9698 0.8320 0.5111; 0.4665 0.3368 0.5073; 0.2250 0.0929 0.5041; 0.7147 0.5999 0.5036; 0.9717 0.1569 0.3817; 0.7228 0.9285 0.3718; 0.2017 0.4303 0.3675; 0.4583 0.6652 0.3659", "Zr": "0.6948 0.7523 0.6371; 0.9530 0.9889 0.6346; 0.4315 0.4950 0.6301; 0.1823 0.2636 0.6210; 0.9276 0.3295 0.4968; 0.4420 0.8214 0.4968; 0.6858 0.0840 0.4948; 0.1849 0.5881 0.4898; 0.4408 0.1543 0.3681; 0.9022 0.6459 0.3648; 0.1861 0.9059 0.3608; 0.6626 0.4117 0.3582"}}, "run_times": ["a crystal's r²SCAN+rVV10 relaxation in VASP, with steps from PET-MAD, 5 runs (12 to 24 atoms): 246 to 776 s each on 16 vCPUs (AMD EPYC, Intel Xeon).", "a search of the faces with the learned potential PET-MAD, 2 runs (72 atoms): 522 to 2,200 s each on 16 vCPUs (AMD EPYC).", "a film's r²SCAN+rVV10 relaxation in VASP, with steps from PET-MAD (72 atoms): 791 s on 16 vCPUs (AMD EPYC).", "relaxations with the learned potential PET-MAD (72 atoms): 124 s on 8 vCPUs (AMD EPYC).", "a film's single points in VASP, in r²SCAN+rVV10, r²SCAN, PBEsol and the LDA, with Bader's charges by critic2 (72 atoms): 1,271 s on 16 vCPUs (Intel Xeon).", "a film's one-shot HSE06 single point in VASP, after one in r²SCAN+rVV10 (72 atoms): 2,085 s on 32 vCPUs (AMD EPYC).", "a crystal's single points in VASP, in r²SCAN+rVV10, r²SCAN, PBEsol and the LDA, with Bader's charges by critic2 (24 atoms): 374 s on 8 vCPUs (AMD EPYC).", "a crystal's one-shot HSE06 single point in VASP, after one in r²SCAN+rVV10, 2 runs (24 atoms): 281 to 952 s each on 16 vCPUs (AMD EPYC, Intel Xeon).", "a crystal's single points in VASP, in r²SCAN+rVV10, r²SCAN, PBEsol and the LDA, with Bader's charges by critic2, 2 runs (12 to 24 atoms): 322 to 505 s each on 16 vCPUs (AMD EPYC).", "a crystal's one-shot HSE06 single point in VASP, after one in r²SCAN+rVV10 (12 atoms): 210 s on 8 vCPUs (AMD EPYC)."]}